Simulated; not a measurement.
{"formula": "Cs2RuBr2Cl4", "space_group": "I4/mmm", "property": "refractive index and optical absorption", "method": {"name": "r²SCAN+rVV10 by independent particles, moved to HSE06's gap, without excitons, local fields, phonons or spin–orbit coupling", "program": "dft", "known_error": "We have no test on magnets, and in our tests on 54 other crystals with direct gaps over 1.2 eV, it missed the refractive index measured below the gap by 3% on average."}, "notes": ["The onsets share the error of HSE06's gap. In our one test on a magnet of a 4d or 5d metal HSE06's gap was about 2 eV wider than the measured one, and in 44 magnetic insulators of 3d metals it missed by 0.7 eV on average.", "The remaining notes are on the crystal's structure and ground state.", "Without a U, the gap in r²SCAN+rVV10 of a compound with moments on an open d shell can be several times too narrow.", "r²SCAN+rVV10 can choose the wrong magnetic order, or give one to a crystal that really has none."], "caution": "Some of these results are doubtful; see the notes after them.", "values": {"refractive_index_at_long_wavelengths": 2.0, "electronic_permittivity": 4.0, "refractive_index_at_589_nm": 1.96, "refractive_index_at_589_nm_by_polarisation": {"across c": 1.94, "along c": 1.99}, "birefringence_at_long_wavelengths": 0.109, "birefringence_at_589_nm": 0.284, "abbe_number": null, "onset_of_direct_absorption_at_1_per_μm_eV": 1.85, "onset_above_band_gap_eV": 0.14, "onset_of_direct_absorption_at_10_per_μm_eV": 1.89, "direct_absorption_at_589_nm_per_μm": 0.0061, "efficiency_of_an_ideal_solar_cell_0.5_μm_thick_by_direct_absorption_percent": 12.3}, "structure": {"cell": {"a": 7.354, "c": 10.05}, "sites": [["Cs", "4d", 0, 0.5, 0.25], ["Ru", "2a", 0, 0, 0], ["Br", "4e", 0, 0, 0.2494], ["Cl", "8h", 0.2249, 0.2249, 0]], "relaxed_in": "r²SCAN+rVV10", "starting_structure": "a calculated one from the Alexandria database"}, "ground_state": {"method": "r²SCAN+rVV10", "program": "dft", "energy_above_hull_meV_per_atom": 1, "magnetic_order": "antiferromagnetic", "kind_of_order_is_decided_in_this_method": false}, "notes_on_the_results": {"notes": ["Every transition is moved up by 1.32 eV, which makes the least direct gap 1.78 eV, as in HSE06. The band gap in HSE06 is 1.70 eV, and without phonons nothing is absorbed between the two.", "The transition across r²SCAN+rVV10's least direct gap is forbidden or nearly so: its Kane energy 2|p|²/m is under 0.01 eV. The first transition at that point whose mean Kane energy is 1 eV or more lies 2.98 eV higher.", "The polarisations' onsets lie close together: their spread, from where one reaches 1 per μm to where all do, is 0.04 eV.", "Up to 9 eV, the mean ε₂, smoothed by 0.1 eV, has 6 peaks, of which the lowest in energy and the most prominent are 1.4 at 1.9 eV, 3.0 at 3.9 eV, 3.3 at 5.1 eV and 3.4 at 7.0 eV.", "Light of 589 nm lies above the direct gap, so the index there is the real part of a complex one, which we haven't tested and which can change fast with the wavelength. The mean index doesn't rise from 656 nm to 486, where it is 2.75 and 2.05, so it has no Abbe number.", "Sunlight (AM1.5G) offers 22.3 mA/cm² above the band gap of 1.70 eV, of which a film 500 nm thick on a mirror, with no reflection at its front, absorbs 9.7 by direct transitions. With only the radiative loss of a perfect absorber with that gap, a film's efficiency would be 12.3%. That is as uncertain as the absorption near the edge.", "The shift exceeds the gap that it corrects, so the strength of the absorption near the edge is uncertain. Where that absorption is strong, the index is uncertain too, even at long wavelengths. In a magnet one shift for all transitions is crude, and those within an ion's own shell, which colour many such crystals, are missing. Its magnetic order, with its orbitals, has less symmetry than the given structure, and so adds to any difference between polarisations. Domains, or warmth, would average that part out.", "The order of its spins splits polarisations that the given structure makes alike, so the spread of the onsets is unsure, and the birefringence may owe something to that order.", "The remaining notes are on the crystal's structure and ground state.", "The magnetic order is undecided, since the lowest states are too close to rank with confidence.", "The ground state leaves out spin–orbit coupling, which is strong on Ru, and can change or remove the moments, and with them the order and any gap."]}, "run_times": {"this_property": ["HSE06 single point with band energies (18 atoms, 16 k-points, bands at 4 k-points, spin-polarised): 2.1 min on 16 vCPUs (Intel Xeon).", "r²SCAN+rVV10 single point with independent-particle optics (18 atoms, 72 k-points, 36-point k-mesh for the optics, 181 bands, k·p interpolation between the k-points, spin-polarised): 58 s on 16 vCPUs (Intel Xeon).", "r²SCAN+rVV10 single point with independent-particle optics (18 atoms, 72 k-points, 1 k-point for the optics, 34 empty bands, spin-polarised): 73 s on 16 vCPUs (Intel Xeon).", "Together these used 68 vCPU-minutes."]}}